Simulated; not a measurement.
{"formula": "Tl2CdI2Cl2", "space_group": "I4/mmm", "property": "orbital make-up of the electronic states", "method": {"name": "r²SCAN+rVV10, with Löwdin's projections of the states", "program": "our DFT code", "known_error": "In our tests on 61 crystals, our DFT code and VASP agreed within 0.05 eV on a centre and 1 point on a share nine times in ten, but another choice of orbitals often changes a share by 10 to 60% of itself, and typically moves a centre by 0.1 eV, or by 0.3 for an early metal's d and 0.7 for a metal's p."}, "notes": ["Our DFT code projects the states on free atoms' orbitals, made orthogonal by Löwdin's method, and our own script averages over energy, so counts and shares are approximate.", "A shell's centre is the mean energy of the middle 80% of its filled states, over all its element's atoms, and its marks are the means around their 10% and 90% points. Its count includes its share of the bonds, so a formally empty shell has one too.", "In our tests against measurement (in arXiv:1505.05245 and arXiv:2007.11150), r²SCAN put the d states of Zn and Cd 1.6 to 3.2 eV too high.", "Energies are from the valence-band top, and states are counted down to −17 eV. A shell may have gaps between its marks, so its centre is a mean and needn't be a level. Weight in a distant band can pull a mark far out, and the centre too.", "The shares of the highest filled and the lowest empty state are means over any states that are degenerate with them. Those within 0.3 eV can differ, since a flatter band nearby can outweigh that state.", "These states are calculated without spin–orbit coupling, which would split I 5p and Tl 6p.", "The remaining notes are on the crystal's structure and ground state.", "Without spin–orbit coupling, the gap in r²SCAN+rVV10 of a halide of Tl or Pb is typically about 10% too narrow.", "With spin–orbit coupling a gap in r²SCAN+rVV10 is usually too narrow, so it needn't be nearer the real one than the gap without."], "caution": "Some of these results are doubtful; see the notes after them.", "values": {"filled_shells": {"Tl 6s": {"electrons_per_atom": 2.0, "centre_eV": -3.5, "lower_mark_eV": -4.5, "upper_mark_eV": -0.5}, "Tl 6p": {"electrons_per_atom": 0.8, "centre_eV": null, "lower_mark_eV": null, "upper_mark_eV": -0.5}, "Cd 4d": {"electrons_per_atom": 10.0, "centre_eV": -7.53, "lower_mark_eV": -7.9, "upper_mark_eV": -7.0}, "I 5p": {"electrons_per_atom": 5.4, "centre_eV": -0.77, "lower_mark_eV": -2.8, "upper_mark_eV": -0.2}, "Cl 3p": {"electrons_per_atom": 5.6, "centre_eV": -2.43, "lower_mark_eV": -4.6, "upper_mark_eV": -1.0}}, "shares_within_0.3_eV_of_the_valence_band_top_percent": {"I 5p": 77, "Tl 6s": 12, "Cl 3p": 7, "Tl 6p": 3, "Cd 4d": 1, "the rest": 1}, "shares_within_0.3_eV_of_the_conduction_band_bottom_percent": {"Tl 6p": 15, "I 5p": 13, "Cl 3p": 2, "Tl 6s": 1, "the rest": 70}, "shares_of_the_highest_filled_state_percent": {"I 5p": 68, "Tl 6s": 22, "Cl 3p": 7, "Tl 6p": 1, "the rest": 1}, "shares_of_the_lowest_empty_state_percent": {"Tl 6p": 14, "I 5p": 10, "Tl 6s": 1, "the rest": 75}}, "structure": {"cell": {"a": 5.161, "c": 17.365}, "sites": [["Tl", "4e", 0, 0, 0.3692], ["Cd", "2a", 0, 0, 0], ["I", "4e", 0, 0, 0.17], ["Cl", "4c", 0, 0.5, 0]], "relaxed_in": "r²SCAN+rVV10", "starting_structure": "a calculated one from the Alexandria database"}, "ground_state": {"method": "r²SCAN+rVV10", "program": "our DFT code", "energy_above_hull_meV_per_atom": 15, "magnetic_order": "none"}, "notes_on_the_results": {"notes": ["Part of Tl 6p lies far down, among the s bands, which pull its lower mark down to −12.7 eV, and can pull its centre too, which comes out at −3.48 eV, so neither is given as a value.", "The rest of the states lies in shells that aren't named, such as most elements' outer s, or in no orbital, as between the atoms. At the conduction-band bottom it is so large that the named shells are a poor description. Most metals' empty p shells aren't projected on, so their neighbours' counts and shares take in part of that weight."]}, "run_times": {"this_property": ["Our DFT code, r²SCAN+rVV10 single point with density of states (7 atoms, 5×5×5 k-mesh, 11×11×11 k-mesh for the density of states): 17 s on 16 vCPUs (Intel Xeon)."]}}